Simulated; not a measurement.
{"formula": "V2O5", "space_group": "C2/m", "property": "point defect", "of": {"defect": "Cl on O's site", "site": ["O", "4i", 0.1467, 0, 0.4811]}, "method": {"name": "r²SCAN+rVV10 supercell at one k-point, searched from several starting structures in PBEsol, relaxed in VASP, given its energies by single points in our DFT code, corrected for its size, and set against HSE06's band edges", "program": "VASP 6.6.1 for the supercells' structures, with our DFT code for their energies, our DFT code for the band edges and the permittivity, and pydefect 0.10.1 for the correction", "known_error": "Twenty donors' levels were 0.15 eV from measured ones on average, but the seven deeper than 0.1 eV were 0.4 off and the worst 1.4; formation energies were 0.5 eV off for Schottky and Frenkel pairs, nearly all in halides, and a like calculation of neutral oxygen vacancies was 0.8 eV off. All those tests but the oxygen vacancies' had VASP's energies for the supercells, and not our DFT code's. The cells weren't relaxed again in our DFT code, which would usually change the energies only slightly. A capture's relaxation and emission peak are more sensitive to that."}, "notes": ["Charges from +1 to −1 were calculated, in a supercell of 70 atoms whose images lie 10.4 Å apart. There, at one mean-value k-point, away from Γ, VASP relaxed nine defect structures with PBEsol, and then, with r²SCAN+rVV10, the best at each charge that the defect held. A relaxation stops, often at its first step in the second functional, once it is predicted to gain under 4 meV more in the first or 8 meV in the second, and that gain is counted. One that runs out of steps may have up to 50 meV left. The size correction (after Kumagai and Oba) uses a static permittivity of 5 to 25 by axis. Of three sites it is on the one that is lowest at a charge of +1, by 1.16 and 1.21 eV in PBEsol. Its other charges were started only there, and on another site its levels may differ.", "Only the nearest neighbours are listed, so longer bonds may be left out. In such a compound of V, HSE06's gap may be too wide as well as too narrow, and the levels' depths err with it. The edges' error also passes into the formation energies of charged states, and of those with a shallow or localised carrier.", "The remaining notes are on the crystal's structure and ground state.", "The gap in r²SCAN+rVV10 is typically 20 to 30% too narrow, by our tests."], "caution": "Some of these results are doubtful; see the notes after them.", "values": {"host_band_gap_eV": 3.14, "stable_charges": [1, 0], "further_charges_may_be_stable": true, "transition_levels": [{"charges": "+1/0", "above_valence_band_eV": 2.71, "below_conduction_band_eV": 0.43, "kind": "electron localised at the defect"}], "formation_energy_with_fermi_level_at_valence_band_top_eV": {"+1": -0.9, "0": 1.81}, "formation_energy_with_fermi_level_in_mid_gap_eV": 0.67, "growth_for_these_energies": {"chemical_potentials_from_elements_at_0_K_eV": {"Cl": -1.2, "O": -1.07}, "in_equilibrium_with": ["Cl₂ gas at 1000 K and 1 bar", "solid V₃O₇ from the Materials Project"]}, "unpaired_electrons": {"+1": 0, "0": 1}, "capture_of_a_carrier": {"charge_before": 0, "captures": "hole", "zero_phonon_line_eV": 2.71, "relaxation_energy_eV": 0.37, "mean_phonon_energy_meV": 89, "huang_rhys_factor": 4.1, "classical_barrier_to_nonradiative_capture_eV": 3.75, "emission_peak_if_radiative_eV": 2.34, "emission_width_at_300_K_eV": 0.44}}, "structure": {"cell": {"a": 11.509, "b": 3.539, "c": 4.241, "beta": 90.38}, "sites": [["V", "4i", 0.1483, 0, 0.1091], ["O", "2a", 0, 0, 0], ["O", "4i", 0.1467, 0, 0.4811], ["O", "4i", 0.3186, 0, 0.9988]], "relaxed_in": "r²SCAN+rVV10", "starting_structure": "a calculated one from the Materials Project"}, "ground_state": {"method": "r²SCAN+rVV10", "program": "our DFT code", "energy_above_hull_meV_per_atom": 15, "magnetic_order": "none"}, "notes_on_the_results": {"notes": ["Aligned by the mean electrostatic potential, HSE06's valence-band top lies 0.67 eV below r²SCAN+rVV10's, and its conduction-band bottom 0.59 eV above r²SCAN+rVV10's, whose gap is 1.87 eV with the supercell's settings. Unless it is said below, a deep level stays put while those edges move, so its depth changes by that edge's shift.", "The formation energies and levels are from single points in our DFT code with r²SCAN+rVV10, at the same k-point, on the structures that VASP relaxed: the perfect cell's and the defect's at a charge of +1, and also as the trapped electron distorts it. The elements' energies are our DFT code's too, as the chemical potentials are. The structures, the spins, the orbitals that decide which states count and the relaxation that follows a capture are VASP's. So are r²SCAN's own gap and band edges above, and the energy by which the perfect crystal traps a carrier, which therefore compares only roughly with the energies here.", "At the level (+1/0) the electron is localised on and around one V (one with 5 O neighbours). Its energy is taken from the orbital that it fills, in the distorted cell with that orbital empty, since r²SCAN would spread it out, and moves with the conduction-band bottom from r²SCAN to HSE06. It isn't known whether the defect can turn negative, since no starting structure put a second electron into the first one's distortion.", "At a charge of +1, it has 1 V at 2.13 Å, where O had 1 V at 1.58 Å. At a charge of 0 the defect has the localised electron. 52% of its orbital is on one V, with 21% on another V nearby. The first V's 5 bonds to O, of 1.59 to 1.96 Å, lengthen by between 0.01 and 0.04 Å.", "By these energies the crystal can't form from O₂ at 1000 K and 1 bar (−1.10 eV for O), so the growth that needs the least of that gas is taken, whether or not it is the best.", "At a charge of 0 the defect can capture a hole from the valence-band top, which frees 2.71 eV. The atoms then move, by 0.9 amu^½ Å in mass-weighted distance, and give 0.37 eV to phonons, so the emission peaks at 2.34 eV. Of that relaxation, 0.23 eV is the correction for the cell's size, mostly for the ions' polarisation beyond it. The motion and its forces are only those within the cell. By the forces that set off that motion, the phonons' mean energy is 89 meV, and so the Huang–Rhys factor is 4.1. That makes the band 0.42 eV wide at half its height in the cold, and 0.44 eV at 300 K. The two states' parabolas cross 3.7 eV up, which is the classical barrier to capture without light. Any error in HSE06's gap passes into these energies. Stiff modes rule the phonons' mean energy, so the Huang–Rhys factor is a lower bound. The hole is taken from its band's edge, though by this method it first traps itself in this crystal, by 0.32 eV, which would lower the zero-phonon line by as much. In our tests in GaN, this method's emission peaks were 0.15 to 0.9 eV too low.", "At a charge of −1 the extra electrons spread widely from each of the search's usual starting structures that settled in PBEsol, whose conduction band lies too low. So three distorted starting structures were relaxed again at a k-point where that band lies 0.13 eV higher. None gave a settled structure with those electrons localised in the gap. A DX centre isn't ruled out.", "Whether the perfect crystal traps an electron as deeply isn't known.", "With the Fermi level less than 0.90 eV above the valence-band top its energy is below zero, so it would form until it had pushed the Fermi level back.", "The remaining notes are on the crystal's structure and ground state.", "The crystal's relaxation began in space group P-1 with 14 atoms in the primitive cell, and ended within 0.03 Å of the higher symmetry of space group C2/m.", "The crystal lies 15 meV per atom above another structure of this formula, one from our own calculations in space group P4/n."]}, "run_times": {"this_property": ["Our DFT code, r²SCAN single point, 2 runs (7 atoms): 4 s (120 k-points) and 8 s (480 k-points) on 4 vCPUs (AMD EPYC).", "Our DFT code, r²SCAN single point with band energies, 3 runs (7 atoms): from 4 s (192 k-points, bands at 4 k-points) to 7 s (120 k-points, bands at 165 k-points) on 4 vCPUs, summing to 16 s.", "Our DFT code, HSE06 single point with band energies (7 atoms, 120 k-points, bands at 3 k-points): 30 s on 16 vCPUs (AMD EPYC).", "Our DFT code, r²SCAN DFPT Γ-point phonons, permittivity and Born charges with their ground state (7 atoms, 200 k-points, further k-points of its own for the field's response): 40 s on 4 vCPUs (Intel Xeon 6975P-C).", "pydefect, finite-size charge corrections, 12 runs: 2 to 4 s each on 4 vCPUs, summing to 34 s.", "Our DFT code, r²SCAN+rVV10 single point, 3 runs (70 atoms, 1 k-point): from 17 s to 29 s (charged cell) on 4 vCPUs (Intel Xeon), summing to 73 s.", "Our DFT code, r²SCAN+rVV10 single point with band energies, 2 runs (7 atoms, 192 k-points): 4 s (bands at 4 k-points) and 12 s (bands at 20 k-points) on 4 vCPUs (Intel Xeon).", "Its runs, timed or not, include those on the perfect crystal, and any on an element, but not those behind its hull of competing phases."]}}